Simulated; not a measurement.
{"formula": "Sc2AlSi2", "space_group": "C2/m", "property": "relaxed structure and formation energy", "method": {"name": "r²SCAN", "program": "dft", "known_error": "On alloys and other crystals with few anions or none in our tests, it missed measured formation enthalpies by 0.05 eV per atom and volumes by 1.5% on average. Its competing phases and elements may have used any of our builds. Put on one zero, their energies agreed within 0.13 meV per atom in nine of ten, but about one magnetic run in fifty ended in another state."}, "notes": ["A learned potential took the relaxation's first steps, and DFT finished it. No distortion of lower symmetry was looked for, except any that an order of spins or orbitals brings, so the crystal may be unstable against one.", "The hull is built from a list of measured and predicted phases of these elements, in the same method. Most of those were relaxed by a learned potential and then loosely by DFT, which in a few left the potential's cell as it was.", "In our tests the cohesive energies of 22 transition metals missed by 0.4 eV per atom on average, and a compound carries its elements' errors in proportion.", "The states at the Fermi level are averaged over about 0.1 eV.", "A label such as Sc1 counts that element's sites, in the structure's order.", "The formation energy is relative to hcp Sc (ferromagnetic in r²SCAN, unlike the real metal; the moments lower that metal by about 40 meV per Sc atom), fcc Al and diamond Si."], "structure": {"cell": {"a": 10.253, "b": 4.008, "c": 9.494, "beta": 115.81}, "sites": [["Sc", "4i", 0.0091, 0, 0.1779], ["Sc", "4i", 0.1856, 0, 0.6045], ["Al", "4i", 0.2887, 0, 0.1595], ["Si", "4i", 0.3668, 0, 0.9338], ["Si", "4i", 0.4649, 0, 0.6046]], "relaxed_in": "r²SCAN", "before_relaxation": {"source": "a calculated one from the Alexandria database", "space_group": "C2/m", "cell": {"a": 10.276, "b": 4.008, "c": 9.498, "beta": 115.57}, "sites": [["Sc", "4i", 0.0093, 0, 0.1779], ["Sc", "4i", 0.1855, 0, 0.6039], ["Al", "4i", 0.2899, 0, 0.1611], ["Si", "4i", 0.3671, 0, 0.934], ["Si", "4i", 0.4637, 0, 0.6045]]}}, "values": {"formation_energy_eV_per_atom": -0.67, "energy_above_hull_meV_per_atom": 69, "cohesive_energy_eV_per_atom": 4.87, "band_gap_eV": 0.0, "states_at_fermi_level_per_eV_per_atom": 0.33, "unenhanced_sommerfeld_coefficient_mJ_per_K2_per_mol_of_atoms": 0.78, "density_g_per_cm3": 3.27, "volume_Å3_per_atom": 17.56, "magnetic_order": "none", "dimensions_of_bonding": 3, "is_polar": false, "nearest_neighbours_Å": {"Si–Si": 2.39, "Al–Si": 2.47, "Sc–Si": 2.77}, "neighbours": {"Sc1": "6 Si (2 at 2.81, 2 at 2.82 and 2 at 2.93 Å), 3 Al (1 at 2.95 and 2 at 2.97 Å) and 5 Sc at 3.30 to 3.65 Å [1 more Al at 3.33 Å]", "Sc2": "6 Si (2 at 2.77, 2 at 2.86 and 2 at 3.02 Å), 2 Al at 2.93 Å and 7 Sc at 3.44 to 3.65 Å", "Al": "4 Si (2 at 2.47, 1 at 2.54 and 1 at 2.59 Å) and 5 Sc (2 at 2.93, 1 at 2.95 and 2 at 2.97 Å)", "Si1": "1 Si at 2.46 Å, 3 Al (2 at 2.47 and 1 at 2.59 Å) and 5 Sc (2 at 2.82, 1 at 2.86 and 2 at 2.93 Å)", "Si2": "1 Si at 2.39 Å, 1 Al at 2.54 Å and 7 Sc at 2.77 to 3.02 Å"}, "shortest_distances_of_other_pairs_Å": {"Al–Al": 3.42}, "lowest_mixture_of_other_formulas": [{"formula": "ScSi", "space_group": "Cmcm", "share_of_atoms": 0.533, "formation_energy_eV_per_atom": -0.87, "structure_is_from": "the Materials Project"}, {"formula": "Sc2Al3Si2", "space_group": "C2/m", "share_of_atoms": 0.467, "formation_energy_eV_per_atom": -0.537, "structure_is_by_analogy": true}], "energy_above_that_mixture_meV_per_atom": 45}, "notes_on_the_results": {"notes": ["The crystal lies 69 meV per atom above another structure of this formula, one from the Materials Project in space group P4/mbm. That structure has a formation energy of −0.739 eV per atom and 17.3 Å³ per atom, and is listed with 10 atoms in its primitive cell. On its own mesh of k-points, that structure's gap is zero in r²SCAN. The Materials Project or the COD lists a sample in that space group.", "No lower state came from starting with parallel spins."]}, "run_times": {"relaxation_and_ground_state": ["The learned potential PET-MAD, first guess at the structure, which DFT may not use (10 atoms): 11 s on 4 vCPUs (AMD EPYC).", "r²SCAN single point, 2 runs (10 atoms): 16 s (200 k-points, light settings) and 17 s (64 k-points, spin-polarised) on 4 vCPUs (Intel Xeon).", "r²SCAN single point, 3 runs (10 atoms): from 7 s (540 k-points) to 18 s (200 k-points, spin-polarised, light settings) on 16 vCPUs (Intel Xeon), summing to 34 s.", "r²SCAN relaxation (10 atoms, 240 k-points, 6 steps): 15 s on 16 vCPUs (Intel Xeon).", "r²SCAN single point with band energies (10 atoms, 288 k-points, bands at 346 k-points): 15 s on 16 vCPUs (Intel Xeon).", "Together these used 20 vCPU-minutes."]}}